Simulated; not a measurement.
{"formula": "Li2NpHfO6", "space_group": "P2_1/c", "property": "refractive index and optical absorption", "method": {"name": "r²SCAN by independent particles, moved to HSE06's gap, without excitons, local fields, phonons or spin–orbit coupling", "program": "dft", "known_error": "We have no test on magnets, and in our tests on 54 other crystals with direct gaps over 1.2 eV, it missed the refractive index measured below the gap by 3% on average."}, "notes": ["In a magnet one shift for all transitions is crude, and those within an ion's own shell, which colour many such crystals, are missing. With Np, spin–orbit coupling could lower the edge by anything from almost nothing to about 1.2 eV, and no value from this spectrum is corrected for that. If p, d or f levels of Np form a band edge, spin–orbit coupling mixes them, which can brighten a weak or forbidden transition, though not one that parity forbids, and can shrink the spread between polarisations. r²SCAN misplaces the f levels of Np, so the transitions from or to them are unreliable.", "Spin–orbit coupling, which is left out, splits a partly filled f shell, and may change the gap and this spectrum markedly.", "The onsets share the error of HSE06's gap. We have no test on such magnets, and in our tests on four magnetic dioxides of actinides HSE06 missed the measured gap by 0.3 eV on average.", "The remaining notes are on the crystal's structure and ground state.", "A partly filled 5f shell has several states in r²SCAN, and a calculation can end in one that is up to 0.1 eV per atom above the lowest, with another gap and another ranking of the magnetic orders.", "The ground state's moments on neptunium are the spins alone, without the orbital moments that spin–orbit coupling brings. The real moments on neptunium, and their order, may be quite different, or they may vanish.", "r²SCAN puts the filled 5f levels of neptunium too high and the empty ones too low, so the real gap may be much wider than r²SCAN's, as it was by 1.5 to 2 eV in our tests of three dioxides.", "With spin–orbit coupling a gap in r²SCAN is usually too narrow, so it needn't be nearer the real one than the gap without.", "r²SCAN can choose the wrong magnetic order, or give one to a crystal that really has none."], "caution": "Some of these results are doubtful; see the notes after them.", "values": {"refractive_index_at_long_wavelengths": 2.09, "electronic_permittivity": 4.38, "refractive_index_at_589_nm": 2.15, "refractive_index_at_589_nm_by_polarisation": {"at 5° from a": 2.14, "nearly perpendicular to the ab plane": 2.15, "along b": 2.16}, "birefringence_at_long_wavelengths": 0.02, "birefringence_at_589_nm": 0.022, "abbe_number": 26, "onset_of_direct_absorption_at_1_per_μm_eV": 4.61, "onset_above_band_gap_eV": 0.67, "onset_of_direct_absorption_at_10_per_μm_eV": 4.8, "direct_absorption_at_589_nm_per_μm": 0, "efficiency_of_an_ideal_solar_cell_0.5_μm_thick_by_direct_absorption_percent": 0.0}, "structure": {"cell": {"a": 5.322, "b": 5.635, "c": 9.463, "beta": 124.22}, "sites": [["Li", "4e", 0.247, 0.0198, 0.7496], ["Np", "2a", 0, 0, 0], ["Hf", "2d", 0.5, 0, 0.5], ["O", "4e", 0.1213, 0.5357, 0.7495], ["O", "4e", 0.2403, 0.1881, 0.5636], ["O", "4e", 0.3844, 0.6855, 0.5647]], "relaxed_in": "r²SCAN", "starting_structure": "a calculated one from the Alexandria database"}, "ground_state": {"method": "r²SCAN", "program": "dft", "energy_above_hull_meV_per_atom": 65, "magnetic_order": "antiferromagnetic"}, "notes_on_the_results": {"notes": ["Every transition is moved up by 1.81 eV, which makes the least direct gap 3.95 eV, as in HSE06. That is also its band gap, to within 0.02 eV.", "The transition across r²SCAN's least direct gap is forbidden or nearly so: its Kane energy 2|p|²/m is under 0.01 eV. The first transition at that point whose mean Kane energy is 1 eV or more lies 2.77 eV higher.", "Direct absorption that is under 1 per μm, but can still matter in a thick piece, begins at the least direct gap of 3.95 eV.", "Some polarisation reaches 1 per μm at 4.08 eV, but from 4.28 to 4.59 eV none does, and only at 4.65 eV do they all. The first polarisation lies at 4° from c and the last at 20° from a, 72° apart. In between, the strongest absorption falls back to 0.02 per μm, at 4.37 eV.", "Up to 11 eV, the mean ε₂, smoothed by 0.1 eV, has peaks of 4.7 at 5.5 eV, 4.7 at 6.9 eV and 4.9 at 9.1 eV.", "A weaker band lies below the main absorption, and the onset at 1 per μm may be either's.", "The remaining notes are on the crystal's structure and ground state.", "The ground state's band edges weren't searched for again with spin–orbit coupling, so its gap with that may be too wide."]}, "run_times": {"this_property": ["HSE06 single point (40 atoms, 16 k-points, spin-polarised): 11 min on 16 vCPUs (Intel Xeon).", "HSE06 single point (40 atoms, 16 k-points, spin-polarised): 5.0 min on 32 vCPUs (AMD EPYC).", "PBEsol+U single point, 2 runs (40 atoms, 9 k-points, spin-polarised): 11 to 18 s each on 4 vCPUs (AMD EPYC).", "PBEsol+U search for the lowest filling of the orbitals (40 atoms, 9 k-points, spin-polarised, light settings): 24 s on 4 vCPUs (AMD EPYC).", "r²SCAN single point with independent-particle optics, 2 runs (40 atoms, 96 k-points, spin-polarised): 3.3 min (1 k-point for the optics, 122 empty bands) and 92 min (175 empty bands, k·p interpolation between the k-points) on 16 vCPUs (Intel Xeon).", "Together these used 31 vCPU-hours."]}}